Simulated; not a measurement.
{"formula": "LaB6", "space_group": "Pm-3m", "property": "the elastic constants, and the bulk, shear and Young's moduli", "method": {"name": "small strains, starting from the crystal as relaxed in PBEsol", "program": "our DFT code", "run_in": "PBEsol", "as_run": ["Our DFT code strained the relaxed crystal, in PBEsol."], "in_general": "The cell is strained slightly along each independent direction, its atoms are relaxed, and the elastic constants are read from the stresses, in the ground state's own method and magnetic order. The moduli are Hill's means for a dense polycrystal at 0 K. They say how a perfect crystal gives at first, and nothing of when it yields or breaks. Our DFT code, VASP or ABINIT gives the forces and stresses, and our own scripts fit the constants to them. Outside our DFT code they also relax the atoms, and they correct VASP's stress for its cutoff."}, "notes": ["Our DFT code strained the relaxed crystal, in PBEsol."], "structure": {"cell": {"a": 4.13}, "sites": [["La", "1a", 0, 0, 0], ["B", "6f", 0.1997, 0.5, 0.5]], "relaxed_in": "PBEsol", "starting_structure": "a measured one from the Crystallography Open Database"}, "values": {"bulk_modulus_in_GPa": 181, "shear_modulus_in_GPa": 134, "Young's_modulus_in_GPa": 322}, "notes_on_the_results": {"notes": ["Elastic constants in GPa (atoms relaxed under strains of about 2%): C₁₁ = 489, C₁₂ = 27.0, C₄₄ = 91.0.", "A polycrystal, by Hill's mean: bulk modulus 181 GPa, shear modulus 134 GPa, Young's modulus 322 GPa, Poisson's ratio 0.20."]}, "run_times": {"this_calculation": ["Our DFT code, PBEsol relaxation in a fixed cell for the elastic constants, 2 runs (7 atoms, 16×16×16 k-mesh): 10 s (5 steps) and 18 s (6 steps) on 16 vCPUs (AMD EPYC)."]}}